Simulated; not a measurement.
{"formula": "PbVO3Cl", "space_group": "Pnma", "property": "relaxed structure and ground state", "method": {"name": "LDA", "program": "dft", "in_general": "The crystal is relaxed with density functional theory in a plane-wave PAW code, using LDA, the local density approximation, with spin. DFT starts from a learned potential's guess (PET-MAD or PET-OMat) where that lies near the starting structure, and from the starting structure too where the guess goes far. A few collinear magnetic orders are tried wherever a moment survives, and the relaxation keeps the starting symmetry unless such an order lowers it. All this is at 0 K, for perfectly ordered crystals, without zero-point energy, spin–orbit coupling, a Hubbard U or long-range dispersion forces.", "caveats": ["Spin–orbit coupling, which is left out, may narrow this gap. In our tests on 186 insulators with lead, pooled over methods from PBE and r²SCAN to hybrids and G₀W₀, it took 0.3 eV off the gap in the median, and up to 1.4.", "Its PAW files were made for PBE, and in tests two programs' LDA formation energies typically differed by 0.01 eV per atom, and by 0.02 in oxides."]}, "values": {"volume_Å3_per_atom": 14.83, "density_g_per_cm3": 6.37, "formation_energy_eV_per_atom": -2.131, "band_gap_eV": 1.83, "least_direct_gap_eV": 1.95, "magnetic_order": "none"}, "structure": {"cell": {"a": 9.85, "b": 5.183, "c": 6.972}, "sites": [["Pb", "4c", 0.1761, 0.25, 0.1007], ["V", "4c", 0.0286, 0.25, 0.5686], ["O", "4c", 0.1412, 0.25, 0.7356], ["O", "8d", 0.0912, 0.0062, 0.3874], ["Cl", "4c", 0.3947, 0.25, 0.4451]], "relaxed_in": "LDA", "starting_structure": "a measured one from the Crystallography Open Database", "before_relaxation": {"space_group": "Pnma", "cell": {"a": 10.022, "b": 5.287, "c": 7.171}, "sites": [["Pb", "4c", 0.1701, 0.25, 0.1154], ["V", "4c", 0.0274, 0.25, 0.5681], ["O", "4c", 0.1401, 0.25, 0.7284], ["O", "8d", 0.0892, 0.0084, 0.3867], ["Cl", "4c", 0.3951, 0.25, 0.447]]}}, "measured": ["Measured at 153 K: a = 10.022 Å, b = 5.287 Å and c = 7.171 Å (Sahin and Emirdag-Eanes, Zeitschrift für Kristallographie - New Crystal Structures 222, 159, 2007; COD 8102966). The relaxed volume is 6.3% smaller. In the measured cell, the relaxed fractional coordinates put every atom within 0.13 Å of its measured place."], "notes_on_the_results": {"notes": ["Relaxed PbVO₃Cl: space group Pnma, 24 atoms in the primitive cell, 14.83 Å³ per atom, 6.37 g/cm³", "Neighbours: Pb has 3 O (2 at 2.51 and 1 at 2.57 Å) and 4 Cl (1 at 2.79, 2 at 2.89 and 1 at 3.22 Å) [4 more O at 3.04 to 3.29 Å]. V has 5 O (1 at 1.61, 2 at 1.80 and 2 at 1.89 Å) [VO₅ square pyramid]. O1 has 1 V at 1.61 Å and 1 Pb at 2.57 Å (V–O–Pb 144°). O2 has 2 V at 1.80 and 1.89 Å (100° apart) and 1 Pb at 2.51 Å. Cl has 4 Pb (1 at 2.79, 2 at 2.89 and 1 at 3.22 Å). The shortest V–V distance is 2.82 Å and Pb–V 3.57 Å.", "The strongest bonds, judged by their lengths, form layers, and the shortest contact between those is Pb–O at 3.04 Å. The longer bonds between the layers would make it count as three-dimensional if all were about 0.1 Å shorter, so calling it layered says little about how firmly the layers hold.", "DFT ends in this structure both from the starting structure and from a learned potential's guess.", "Formation energy: −2.131 eV per atom, from fcc Pb (space group Fm-3m), bcc V (space group Im-3m), O₂ molecules and Cl₂ molecules.", "Magnetism: no moments survive from a start with parallel spins.", "Band gap (LDA): 1.83 eV, indirect, from a point near k = (0.17, 0, 0) to the zone-boundary point k = (0, 0, 0.5). The least direct gap is 1.95 eV, at Γ. Spin–orbit coupling, which is left out, may narrow this gap. In our tests on 186 insulators with lead, pooled over methods from PBE and r²SCAN to hybrids and G₀W₀, it took 0.3 eV off the gap in the median, and up to 1.4. Here k is in the reciprocal axes of the conventional cell."]}, "run_times": {"this_calculation": ["The learned potential PET-OMat, first guess at the structure, which DFT may not use (24 atoms): 11 s on 4 vCPUs (AMD EPYC).", "LDA single point, 2 runs (24 atoms, 36 k-points, spin-polarised): 45 s each on 4 vCPUs (Intel Xeon).", "LDA relaxation, 3 runs (24 atoms): from 13 s (16 k-points, 3 steps) to 40 s (36 k-points, 10 steps) on 4 vCPUs, summing to 78 s.", "LDA relaxation (24 atoms, 108 k-points, 2 steps): 9 s on 16 vCPUs (AMD EPYC).", "LDA single point with band energies (24 atoms, 36 k-points, bands at 55 k-points): 7 s on 16 vCPUs (AMD EPYC).", "LDA single point with band energies (24 atoms, 36 k-points, bands at 12 k-points): 10 s on 4 vCPUs (AMD EPYC).", "Together these used 17 vCPU-minutes."]}}